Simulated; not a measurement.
{"formula": "CaPd2In7", "space_group": "I4/mmm", "property": "electric field gradients and quadrupole couplings", "method": {"name": "r²SCAN", "program": "our DFT code", "known_error": "In our tests on 74 crystals, 83 quadrupole couplings of various elements lay typically 10% from the measured ones, and within 25% four times in five, though small ones can be far off."}, "notes": ["The gradients are for atoms at rest. Vzz is the tensor's principal value of largest size. A coupling is the size of eQVzz/h, for the isotope's tabulated quadrupole moment Q (Stone, IAEA, INDC(NDS)-0833, 2021). A site's number counts its element's sites in the structure's order.", "Spin–orbit coupling is left out, which can move the gradients at and beside In. In our tests it moved some heavy elements' by next to nothing, and Bi's in Bi₂Se₃ by over half.", "The gradient at Pd is what is left of large parts that cancel. In our repeats of gradients over 0.3 × 10²¹ V/m² that passed our other checks, our DFT code's and VASP's sizes differed by over a quarter at 3 of 36 sites of Pd and 12 of 55 of Pt."], "caution": "Some of these results are doubtful; see the notes after them.", "values": {"sites": {"Ca": {"Vzz_1e21_V_per_m2": 0.43, "asymmetry": 0.0, "isotope": "43Ca", "quadrupole_coupling_size_MHz": 0.426, "highest_NQR_line_MHz": 0.091}, "Pd": {"Vzz_1e21_V_per_m2": -1.47, "asymmetry": 0.0, "isotope": "105Pd", "quadrupole_coupling_size_MHz": 23.5, "highest_NQR_line_MHz": 7.05}, "In1": {"Vzz_1e21_V_per_m2": 6.58, "asymmetry": 0.0, "Vzz_axis": "along c", "isotope": "115In", "quadrupole_coupling_size_MHz": 123, "highest_NQR_line_MHz": 20.5}, "In2": {"Vzz_1e21_V_per_m2": -2.96, "asymmetry": 0.0, "Vzz_axis": "along c (towards a neighbouring In)", "isotope": "115In", "quadrupole_coupling_size_MHz": 55.3, "highest_NQR_line_MHz": 9.21}, "In3": {"Vzz_1e21_V_per_m2": 14.8, "asymmetry": 0.47, "Vzz_axis": "at right angles to c", "isotope": "115In", "quadrupole_coupling_size_MHz": 277, "highest_NQR_line_MHz": 45.3}}}, "structure": {"cell": {"a": 4.623, "c": 21.679}, "sites": [["Ca", "2a", 0, 0, 0], ["Pd", "4e", 0, 0, 0.1743], ["In", "2b", 0, 0, 0.5], ["In", "4d", 0, 0.5, 0.25], ["In", "8g", 0, 0.5, 0.1063]], "relaxed_in": "r²SCAN", "starting_structure": "a calculated one, made by putting other elements into a structure from the Materials Project or the Crystallography Open Database and relaxing it with the learned potential PET-OMat"}, "ground_state": {"method": "r²SCAN", "program": "our DFT code", "energy_above_hull_meV_per_atom": 15, "magnetic_order": "none"}, "notes_on_the_results": {"notes": ["By Löwdin's projections, In1's p orbital along the axis of Vzz holds 0.62 electrons, and the two across it 0.74 each on average; In2's p orbital along the axis of Vzz holds 0.67 electrons, and the two across it 0.64 each on average; In3's p orbital along the axis of Vzz holds 0.52 electrons, and the two across it 0.72 each on average. These counts move charge from anions to cations, so they compare only between sites with like neighbours, and to about 0.03 electron. In our tests an imbalance of under 0.2 electron followed the gradient poorly.", "At Ca and Pd, a coarser mesh of k-points may change the gradient by up to a quarter, or by 0.04 × 10²¹ V/m² where it is small."]}, "run_times": {"this_property": ["Our DFT code, r²SCAN single point with electric field gradients (10 atoms, 1,944 k-points): 16 s on 16 vCPUs (AMD EPYC).", "Our DFT code, r²SCAN single point with electric field gradients (10 atoms, 800 k-points): 29 s on 4 vCPUs (AMD EPYC).", "Our DFT code, r²SCAN single point (10 atoms, 512 k-points): 34 s on 4 vCPUs (AMD EPYC).", "Together these used 8.5 vCPU-minutes."]}}